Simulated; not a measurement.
{"formula": "LiMgF3", "space_group": "R3c", "property": "electric field gradients and quadrupole couplings", "method": {"name": "r²SCAN", "program": "dft", "known_error": "In our tests on 74 crystals, 83 quadrupole couplings of various elements lay typically 10% from the measured ones, and within 25% four times in five, though small ones can be far off."}, "notes": ["The gradients are for atoms at rest. Vzz is the tensor's principal value of largest size. A coupling is the size of eQVzz/h, for the isotope's tabulated quadrupole moment Q (Stone, IAEA, INDC(NDS)-0833, 2021).", "The remaining notes are on the crystal's structure and ground state.", "The gap of a halide in r²SCAN is typically 25 to 35% too narrow, by our tests."], "values": {"sites": {"Li": {"Vzz_1e21_V_per_m2": 0.071, "asymmetry": 0.0, "isotope": "7Li", "quadrupole_coupling_size_MHz": 0.068, "highest_NQR_line_MHz": 0.034}, "Mg": {"Vzz_1e21_V_per_m2": 0.116, "asymmetry": 0.0, "Vzz_axis": "along c", "isotope": "25Mg", "quadrupole_coupling_size_MHz": 0.559, "highest_NQR_line_MHz": 0.168}, "F": {"Vzz_1e21_V_per_m2": 3.25, "asymmetry": 0.69}}}, "structure": {"cell": {"a": 5.003, "c": 13.645}, "sites": [["Li", "6a", 0, 0, 0], ["Mg", "6a", 0, 0, 0.2069], ["F", "18b", 0.0304, 0.3532, 0.2792]], "relaxed_in": "r²SCAN", "starting_structure": "a calculated one, made by putting other elements into a structure from the Materials Project or the Crystallography Open Database and relaxing it with the learned potential PET-OMat"}, "ground_state": {"method": "r²SCAN", "program": "dft", "energy_above_hull_meV_per_atom": 13, "magnetic_order": "none"}, "run_times": {"this_property": ["r²SCAN single point with electric field gradients (10 atoms, 432 k-points): 13 s on 4 vCPUs (Intel Xeon)."]}}